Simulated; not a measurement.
{"formula": "SmPS4", "space_group": "I4_1/acd", "property": "band gap", "method": {"name": "HSE06, without phonons or spin–orbit coupling", "program": "our DFT code", "known_error": "In our tests on six semiconductors with 4f electrons in the core, HSE06's gap was narrower than the measured one, mostly an edge of absorption, by 0.35 eV on average and by up to 0.6."}, "notes": ["HSE06's band edges were sought on its k-mesh, at points where the ground state's bands lie at or near their edges, and where its own levels pointed to a narrower gap. So a place that symmetry doesn't fix is usually taken from those bands, and is only rough.", "Real 4f levels can lie within the gap, and absorb light below it.", "Coordinates of k are in the reciprocal axes of the conventional cell.", "The remaining notes are on the crystal's structure and ground state.", "Sm is calculated as trivalent, with its 4f electrons held in the core, so their moment and levels are left out. Its PAW file is pslibrary's, regenerated with an added f projector that was set by agreement with VASP.", "Sm's empty 4f level may really lie below the conduction band, and narrow the gap."], "caution": "The crystal's structure or ground state is in some doubt; see the notes after the results.", "structure": {"origin_choice": 2, "cell": {"a": 10.862, "c": 19.283}, "sites": [["Sm", "8a", 0, 0.25, 0.375], ["Sm", "8b", 0, 0.25, 0.125], ["P", "16e", 0.0377, 0, 0.25], ["S", "32g", 0.0666, 0.0027, 0.8378], ["S", "32g", 0.0906, 0.1131, 0.0024]], "relaxed_in": "r²SCAN", "starting_structure": "a measured one from the Crystallography Open Database"}, "values": {"band_gap_eV": 3.26, "gap_type": "indirect, but nearly direct", "valence_top_at": "zone-boundary point k = (0, 0, 1)", "conduction_bottom_at": "near k = (0.27, 0.07, 1)", "least_direct_gap_eV": 3.28, "least_direct_gap_at": "near k = (0.2, 0, 1)"}, "ground_state": {"method": "r²SCAN", "program": "our DFT code", "energy_above_hull_meV_per_atom": 0, "band_gap_eV": 2.62, "magnetic_order_without_4f_moments": "none"}, "notes_on_the_results": {"notes": ["At their nearest, the two edges' k-points lie 0.16 Å⁻¹ apart.", "The remaining notes are on the crystal's structure and ground state.", "The crystal's relaxation moved far from the starting structure.", "Learned potentials relaxed some other structures of this formula and put them higher, and DFT didn't calculate them, so one may still be lower."]}, "run_times": {"this_property": ["Our DFT code, HSE06 single point with band energies (48 atoms, 9 k-points, bands at 6 k-points): 7.2 min on 32 vCPUs (AMD EPYC)."]}}